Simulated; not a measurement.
{"formula": "Zr2NiPdCu2In2", "space_group": "P-4m2", "property": "surface energy and work function", "of": {"face": "(1 0 0)", "terminations": ["ZrPdCuIn, with ZrNiCuIn at 2.26 Å beneath it as cut", "ZrNiCuIn, with ZrPdCuIn at 2.26 Å beneath it as cut"]}, "method": {"name": "r²SCAN on a slab", "program": "dft", "known_error": "In our r²SCAN tests, work functions were 0.2 eV too low on average and up to 0.7 (37 faces of 16 crystals), and five elements' mean surface energies within 21% of measurement; compounds' are untested."}, "notes": ["The slab has no spin, so any moment that Ni would take up at the face is left out.", "The surface stress is rough: in our test on one face of a metal, it went from 0.8 to 1.9 N/m with the mesh and the thickness.", "The slab's two sides differ, so its energy and stress are their means, and any pair of numbers is in the order of the terminations.", "The slab is bare and stoichiometric. A learned potential (PET-OMat) chose its cut and starting positions, from which r²SCAN relaxed it, with its middle held. A reconstruction may have been missed, and no other thickness was tried."], "values": {"mean_surface_energy_J_per_m2": 1.66, "work_function_eV": [4.22, 4.04], "mean_tensile_surface_stress_averaged_over_directions_N_per_m": 1.9, "outer_atoms_move_out_from_slab_middle_A": [{"Zr": -0.07, "Pd": -0.1, "Cu": 0.02, "In": 0.03}, {"Zr": 0.04, "Ni": -0.23, "Cu": -0.13, "In": 0.1}]}, "structure": {"cell": {"a": 4.518, "c": 6.45}, "sites": [["Zr", "2g", 0, 0.5, 0.2393], ["Ni", "1a", 0, 0, 0], ["Pd", "1c", 0.5, 0.5, 0.5], ["Cu", "1b", 0.5, 0.5, 0], ["Cu", "1d", 0, 0, 0.5], ["In", "2g", 0, 0.5, 0.7555]], "relaxed_in": "r²SCAN", "starting_structure": "a calculated one from the Open Quantum Materials Database", "slab": {"atoms": 24, "thickness_A": 13.6, "surface_cell": {"a": 4.52, "b": 6.45, "gamma": 90.0}}}, "ground_state": {"method": "r²SCAN", "program": "dft", "energy_above_hull_meV_per_atom": 4, "magnetic_order": "none"}, "notes_on_the_results": {"notes": ["The cut breaks 13.7 Zr–In (3.19 Å), 6.9 Cu–In (2.75 to 2.80 Å), 6.9 Ni–Cu (3.19 Å), 6.9 Pd–Cu (3.19 Å), 6.9 Zr–Cu (2.74 to 2.82 Å), 3.4 Ni–In (2.75 Å), 3.4 Pd–In (2.80 Å), 3.4 Zr–Ni (2.74 Å) and 3.4 Zr–Pd (2.82 Å) bonds per nm², for the two new faces together."]}, "run_times": {"this_property": ["The learned potential PET-OMat, first guess at the structure, which DFT may not use (8 atoms): 6 s on 4 vCPUs (Intel Xeon).", "The learned potential PET-OMat, screening and relaxations of candidate slabs, 4 runs (at most 112 atoms): from 16 s (1 face) to 3.0 min (13 faces) on 16 vCPUs, summing to 4.1 min.", "r²SCAN relaxation in a fixed cell, 6 runs (cell with vacuum): from 38 s (16 atoms, 64 k-points, 3 steps) to 90 s (24 atoms, 40 k-points, 5 steps) on 16 vCPUs (Intel Xeon), summing to 6.5 min.", "r²SCAN single point, 8 runs: from 13 s (16 atoms, 891 k-points) to 68 s (24 atoms, 108 k-points, cell with vacuum) on 16 vCPUs, summing to 6.1 min.", "r²SCAN single point, 3 runs (8 atoms): from 62 s (1,584 k-points) to 2.5 min (1,512 k-points) on 4 vCPUs (Intel Xeon), summing to 5.2 min.", "Together these used 4.8 vCPU-hours.", "These runs were for 6 cuts of its faces together."]}}